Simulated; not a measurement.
{"formula": "B4C", "space_group": "R-3m", "property": "relaxed structure and ground state", "method": {"name": "AM05", "program": "VASP 6.6.1", "in_general": "The crystal is relaxed with density functional theory in VASP, a plane-wave PAW code, using AM05, a GGA functional, with spin. DFT starts from a learned potential's guess (PET-MAD or PET-OMat) where that lies near the starting structure, and from the starting structure too where the guess goes far. A few collinear magnetic orders are tried wherever a moment survives, and the relaxation keeps the starting symmetry unless such an order lowers it. All this is at 0 K, for perfectly ordered crystals, without zero-point energy, spin–orbit coupling, a Hubbard U or long-range dispersion forces. VASP gives the energies, forces and stresses, and our own optimiser moves the atoms and the cell, with the stress corrected for the finite cutoff.", "caveats": ["This is the ideal B₁₂(CCC) structure that was first published. Real boron carbide has mostly B₁₁C icosahedra and C–B–C chains, and a model of that is calculated apart."]}, "structure": {"cell": {"a": 5.617, "c": 12.058}, "sites": [["B", "18h", 0.1078, 0.8922, 0.3862], ["B", "18h", 0.1656, 0.8344, 0.1405], ["C", "3a", 0, 0, 0], ["C", "6c", 0, 0, 0.1105]], "relaxed_in": "AM05", "starting_structure": "a calculated one from the Materials Project", "before_relaxation": {"space_group": "R-3m", "cell": {"a": 5.634, "c": 12.077}, "sites": [["B", "18h", 0.108, 0.892, 0.3861], ["B", "18h", 0.1659, 0.8341, 0.1405], ["C", "3a", 0, 0, 0], ["C", "6c", 0, 0, 0.1099]]}}, "values": {"volume_Å3_per_atom": 7.32, "density_g_per_cm3": 2.51, "band_gap_eV": 1.44, "least_direct_gap_eV": 1.47, "magnetic_order": "none"}, "notes_on_the_results": {"notes": ["Relaxed B₄C: space group R-3m, 15 atoms in the primitive cell, 7.32 Å³ per atom, 2.51 g/cm³", "Neighbours: B1 has 6 B at 1.71 to 1.82 Å. B2 has 1 C at 1.65 Å and 5 B (2 at 1.75, 2 at 1.78 and 1 at 1.79 Å). C1 has 2 C at 1.33 Å (180° apart). C2 has 1 C at 1.33 Å and 3 B at 1.65 Å.", "Elemental C couldn't be calculated in AM05, so there is no formation energy.", "Magnetism: no moments survive from a start with parallel spins.", "Band gap (AM05): 1.44 eV, indirect, from a point near k = (0.35, 0, 0.31) to a point near k = (0.54, 0, 0.24). At their nearest, the two edges' k-points lie 0.25 Å⁻¹ apart. The least direct gap is 1.47 eV, at the zone-boundary point k = (0.5, 0, 0.5). Here k is in the reciprocal axes of the conventional cell."]}, "run_times": {"this_calculation": ["The learned potential PET-MAD, first guess at the structure, which DFT may not use (15 atoms): 11 s on 4 vCPUs (AMD EPYC).", "VASP, AM05 single point, 2 runs (15 atoms): 16 s (50 k-points, spin-polarised, light settings) and 24 s (243 k-points) on 32 vCPUs (AMD EPYC).", "The learned potential PET-OMat, finite-difference Hessian to precondition DFT's relaxation (15 atoms): 10 s on 4 vCPUs (AMD EPYC).", "VASP, AM05 relaxation (15 atoms, 50 k-points, 3 steps): 28 s on 32 vCPUs (AMD EPYC).", "VASP, AM05 single point with band energies (15 atoms, 80 k-points, bands at 99 k-points): 25 s on 32 vCPUs (Intel Xeon).", "Together these used 51 vCPU-minutes."]}}